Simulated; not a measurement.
{"formula": "BaAg2GeSeS3", "space_group": "P1", "property": "electric field gradients and quadrupole couplings", "method": {"name": "r²SCAN+rVV10", "program": "dft", "known_error": "In our tests on 74 crystals, 83 quadrupole couplings of various elements lay typically 10% from the measured ones, and within 25% four times in five, though small ones can be far off."}, "notes": ["The gradients are for atoms at rest. Vzz is the tensor's principal value of largest size. A coupling is the size of eQVzz/h, for the isotope's tabulated quadrupole moment Q (Stone, IAEA, INDC(NDS)-0833, 2021). A site's number counts its element's sites in the structure's order.", "The remaining notes are on the crystal's structure and ground state.", "r²SCAN+rVV10 puts Cu's and Ag's filled d levels too high, so such a compound's gap is typically 0.6 to 1.1 eV too narrow, and can close."], "values": {"sites": {"Ag1": {"Vzz_1e21_V_per_m2": -12.4, "asymmetry": 0.63}, "Ag2": {"Vzz_1e21_V_per_m2": -13.3, "asymmetry": 0.62}, "Ba": {"Vzz_1e21_V_per_m2": -3.34, "asymmetry": 0.37, "isotope": "137Ba", "quadrupole_coupling_size_MHz": 19.1, "highest_NQR_line_MHz": 9.74}, "Ge": {"Vzz_1e21_V_per_m2": 1.54, "asymmetry": 0.75, "isotope": "73Ge", "quadrupole_coupling_size_MHz": 7.31, "highest_NQR_line_MHz": 1.16}, "Se": {"Vzz_1e21_V_per_m2": 28.1, "asymmetry": 0.7}, "S1": {"Vzz_1e21_V_per_m2": 12.6, "asymmetry": 0.68, "Vzz_axis": "towards a neighbouring Ge", "isotope": "33S", "quadrupole_coupling_size_MHz": 21.1, "highest_NQR_line_MHz": 11.4}, "S2": {"Vzz_1e21_V_per_m2": 12.6, "asymmetry": 0.68, "Vzz_axis": "towards a neighbouring Ge", "isotope": "33S", "quadrupole_coupling_size_MHz": 21.1, "highest_NQR_line_MHz": 11.3}, "S3": {"Vzz_1e21_V_per_m2": 12.6, "asymmetry": 0.67, "Vzz_axis": "towards a neighbouring Ge", "isotope": "33S", "quadrupole_coupling_size_MHz": 21.2, "highest_NQR_line_MHz": 11.4}}}, "structure": {"cell": {"a": 6.277, "b": 6.322, "c": 6.339, "alpha": 112.53, "beta": 114.52, "gamma": 100.87}, "sites": [["Ag", "1a", 0, 0, 0], ["Ag", "1a", 0.4023, 0.3737, 0.0019], ["Ba", "1a", 0.2057, 0.6828, 0.5144], ["Ge", "1a", 0.6871, 0.1674, 0.4903], ["Se", "1a", 0.0421, 0.5291, 0.8887], ["S", "1a", 0.3405, 0.1977, 0.4896], ["S", "1a", 0.669, 0.1493, 0.1257], ["S", "1a", 0.7282, 0.8301, 0.5014]], "relaxed_in": "r²SCAN+rVV10", "starting_structure": "a calculated one from the Open Quantum Materials Database"}, "ground_state": {"method": "r²SCAN+rVV10", "program": "dft", "energy_above_hull_meV_per_atom": 2, "magnetic_order": "none"}, "notes_on_the_results": {"notes": ["By Löwdin's projections, S1's p orbital along the axis of Vzz holds 1.32 electrons, and the two across it 1.71 each on average; S2's p orbital along the axis of Vzz holds 1.33 electrons, and the two across it 1.71 each on average; S3's p orbital along the axis of Vzz holds 1.32 electrons, and the two across it 1.71 each on average. These counts move charge from anions to cations, so they compare only between sites with like neighbours, and to about 0.03 electron. In our tests such counts followed large changes of a gradient, but not always those of about 10%."]}, "run_times": {"this_property": ["r²SCAN+rVV10 single point with electric field gradients (8 atoms, 6×6×6 k-mesh): 14 s on 16 vCPUs (AMD EPYC).", "r²SCAN+rVV10 single point (8 atoms, 6×6×6 k-mesh): 20 s on 16 vCPUs (AMD EPYC).", "Together these used 9.1 vCPU-minutes."]}}